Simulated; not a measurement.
{"formula": "Cs2Ce2SnS6", "space_group": "C2/m", "property": "refractive index and optical absorption", "method": {"name": "r²SCAN+rVV10 by independent particles, moved to HSE06's gap, without excitons, local fields, phonons or spin–orbit coupling", "program": "dft", "known_error": "In our tests on 54 crystals with direct gaps over 1.2 eV, it missed the refractive index measured below the gap by 3% on average, while Abbe numbers were about a quarter too high, and absorption near the edge was often only half the measured."}, "notes": ["The onsets share the error of HSE06's gap. In our three tests on gaps that end in an empty f level, HSE06 without spin–orbit coupling lay 0 to 1.1 eV above the measured optical gap.", "Coordinates of k are in the reciprocal axes of the conventional cell.", "The remaining notes are on the crystal's structure and ground state.", "r²SCAN leaves the 4f electron of trivalent Ce at the Fermi level, which can make an insulator a metal. A partly filled 4f shell has several states in r²SCAN, and a calculation can end in one that is up to 0.1 eV per atom above the lowest."], "caution": "Some of these results are doubtful; see the notes after them.", "values": {"refractive_index_at_long_wavelengths": 2.5, "electronic_permittivity": 6.27, "refractive_index_at_589_nm": 1.74, "refractive_index_at_589_nm_by_polarisation": {"along a": 1.38, "along b": 1.4, "perpendicular to the ab plane": 2.28}, "birefringence_at_long_wavelengths": 0.456, "birefringence_at_589_nm": 0.904, "abbe_number": null, "onset_of_direct_absorption_at_1_per_μm_eV": 1.37, "onset_above_band_gap_eV": 0.16, "onset_of_direct_absorption_at_10_per_μm_eV": 1.86, "direct_absorption_at_589_nm_per_μm": 0.89, "efficiency_of_an_ideal_solar_cell_0.5_μm_thick_by_direct_absorption_percent": 23.1}, "structure": {"cell": {"a": 7.143, "b": 12.38, "c": 8.352, "beta": 105.47}, "sites": [["Cs", "4g", 0, 0.1607, 0], ["Ce", "4h", 0, 0.3341, 0.5], ["Sn", "2c", 0, 0, 0.5], ["S", "4i", 0.2896, 0, 0.3213], ["S", "8j", 0.2284, 0.1742, 0.678]], "relaxed_in": "r²SCAN+rVV10", "starting_structure": "a calculated one from the Alexandria database"}, "ground_state": {"method": "r²SCAN+rVV10", "program": "dft", "energy_above_hull_meV_per_atom": 89, "magnetic_order": "none"}, "notes_on_the_results": {"notes": ["Every transition is moved up by 0.72 eV, which makes the least direct gap 1.21 eV, as in HSE06. That is also its band gap.", "The transition across r²SCAN+rVV10's least direct gap, at a point near k = (0.04, 0, 0.2), is forbidden or nearly so: its Kane energy 2|p|²/m is under 0.01 eV. No transition at that point up to 3.0 eV higher has a mean Kane energy of 1 eV.", "Some polarisation reaches 1 per μm at 1.36 eV, and at 1.58 eV all of them do, a spread of 0.22 eV. The first polarisation lies along b and the last perpendicular to the ab plane, 90° apart.", "Up to 8 eV, the mean ε₂, smoothed by 0.1 eV, has 5 peaks, of which the lowest in energy and the most prominent are 6.1 at 1.9 eV, 3.6 at 3.2 eV, 6.0 at 5.1 eV and 6.8 at 6.7 eV.", "Light of 589 nm lies above the direct gap, so the index there is the real part of a complex one, which we haven't tested and which can change fast with the wavelength. The mean index doesn't rise from 656 nm to 486, where it is 3.95 and 2.95, so it has no Abbe number.", "Sunlight (AM1.5G) offers 39.5 mA/cm² above the band gap of 1.21 eV, of which a film 500 nm thick on a mirror, with no reflection at its front, absorbs 27.6. With only the radiative loss of a perfect absorber with that gap, a film's efficiency would be 23.1%. That is as uncertain as the absorption near the edge.", "The shift exceeds the gap that it corrects, so the strength of the absorption near the edge is uncertain. r²SCAN+rVV10 misplaces the f levels of Ce, so the transitions from or to them are unreliable.", "Spin–orbit coupling, which is left out, narrows the least direct gap by 0.12 eV, and may move the onsets by as much.", "The remaining notes are on the crystal's structure and ground state.", "In r²SCAN+rVV10, a gap as narrow as this crystal's is often half the real one, or less.", "Its Ce comes out tetravalent, with no moment, which is doubtful in a compound without N, O, F or Cl: in our tests Ce was trivalent in all 30 such compounds that had a gap and a measured structure, though most of their formulas ask for that. So the real crystal, if it exists, may have moments on Ce, and then a narrower gap or none, whatever the method's usual error."]}, "run_times": {"this_property": ["HSE06 single point with band energies (11 atoms, 48 k-points, bands at 4 k-points): 2.6 min on 16 vCPUs (AMD EPYC).", "r²SCAN+rVV10 single point with independent-particle optics (11 atoms, 100 k-points, 132 bands, k·p interpolation between the k-points): 23 s on 16 vCPUs (Intel Xeon).", "r²SCAN+rVV10 single point with independent-particle optics (11 atoms, 100 k-points, 1 k-point for the optics, 39 empty bands): 32 s on 16 vCPUs (Intel Xeon).", "Together these used 56 vCPU-minutes."]}}